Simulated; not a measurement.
{"formula": "BaPuO4", "space_group": "Pbcm", "property": "refractive index and optical absorption", "method": {"name": "r²SCAN by independent particles, moved to HSE06's gap, without excitons, local fields, phonons or spin–orbit coupling", "program": "dft", "known_error": "We have no test on magnets, and in our tests on 54 other crystals with direct gaps over 1.2 eV, it missed the refractive index measured below the gap by 3% on average."}, "notes": ["Spin–orbit coupling, which is left out, splits a partly filled f shell, and may change the gap and this spectrum markedly.", "The onsets share the error of HSE06's gap. We have no test on such magnets, and in our tests on four magnetic dioxides of actinides HSE06 missed the measured gap by 0.3 eV on average.", "Coordinates of k are in the reciprocal axes of the conventional cell.", "The remaining notes are on the crystal's structure and ground state.", "A partly filled 5f shell has several states in r²SCAN, and a calculation can end in one that is up to 0.1 eV per atom above the lowest, with another gap and another ranking of the magnetic orders.", "r²SCAN puts the filled 5f levels of plutonium too high and the empty ones too low, so the real gap may be much wider than r²SCAN's, as it was by 1.5 to 2 eV in our tests of three dioxides.", "With spin–orbit coupling a gap in r²SCAN is usually too narrow, so it needn't be nearer the real one than the gap without.", "r²SCAN can choose the wrong magnetic order, or give one to a crystal that really has none."], "caution": "Some of these results are doubtful; see the notes after them.", "values": {"refractive_index_at_long_wavelengths": 2.18, "electronic_permittivity": 4.77, "refractive_index_at_589_nm": 2.35, "refractive_index_at_589_nm_by_polarisation": {"along a": 2.2, "along b": 2.32, "along c": 2.53}, "birefringence_at_long_wavelengths": 0.118, "birefringence_at_589_nm": 0.33, "abbe_number": null, "onset_of_direct_absorption_at_1_per_μm_eV": 2.52, "onset_above_band_gap_eV": 0.03, "onset_of_direct_absorption_at_10_per_μm_eV": 2.58, "direct_absorption_at_589_nm_per_μm": 0, "efficiency_of_an_ideal_solar_cell_0.5_μm_thick_by_direct_absorption_percent": 12.1}, "structure": {"cell": {"a": 5.66, "b": 8.136, "c": 8.256}, "sites": [["Ba", "4d", 0.4711, 0.1995, 0.25], ["Pu", "4a", 0, 0, 0], ["O", "4c", 0.1532, 0.25, 0], ["O", "4d", 0.1195, 0.5247, 0.25], ["O", "8e", 0.2921, 0.5745, 0.5705]], "relaxed_in": "r²SCAN", "starting_structure": "a calculated one from the Alexandria database"}, "ground_state": {"method": "r²SCAN", "program": "dft", "energy_above_hull_meV_per_atom": 0, "magnetic_order": "ferromagnetic", "kind_of_order_is_decided_in_this_method": false}, "notes_on_the_results": {"notes": ["Every transition is moved up by 1.66 eV, which makes the least direct gap 2.49 eV, as in HSE06. That is also its band gap.", "The transition across r²SCAN's least direct gap, at a point near k = (0.5, 0, 0.25), is forbidden or nearly so: its Kane energy 2|p|²/m is under 0.01 eV. No transition at that point up to 3.0 eV higher has a mean Kane energy of 1 eV. But absorption is strong just above that gap, so the transition across the least direct gap doesn't describe the edge.", "Some polarisation reaches 1 per μm at 2.51 eV, and at 3.51 eV all of them do, a spread of 1.01 eV. By axis, it is first reached at 3.51 eV along a, 2.51 eV along b and 2.52 eV along c.", "Up to 9 eV, the mean ε₂, smoothed by 0.1 eV, has 5 peaks, of which the lowest in energy and the most prominent are 2.5 at 2.7 eV, 2.5 at 3.7 eV, 3.5 at 6.0 eV and 4.0 at 7.2 eV.", "The mean index rises by 0.5955 from 656 to 486 nm, for an Abbe number of 2.3, which doesn't count, since the crystal absorbs at or near those wavelengths.", "Sunlight (AM1.5G) offers 6.3 mA/cm² above the band gap of 2.49 eV, of which a film 500 nm thick on a mirror, with no reflection at its front, absorbs 6.0. With only the radiative loss of a perfect absorber with that gap, a film's efficiency would be 12.1%. That is as uncertain as the absorption near the edge.", "The shift exceeds the gap that it corrects, so the strength of the absorption near the edge is uncertain. Where that absorption is strong, the index is uncertain too, even at long wavelengths. In a magnet one shift for all transitions is crude, and those within an ion's own shell, which colour many such crystals, are missing. With Pu, spin–orbit coupling could lower the edge by anything from almost nothing to about 1.2 eV, and no value from this spectrum is corrected for that. If p, d or f levels of Pu form a band edge, spin–orbit coupling mixes them, which can brighten a weak or forbidden transition, though not one that parity forbids, and can shrink the spread between polarisations. r²SCAN misplaces the f levels of Pu, so the transitions from or to them are unreliable.", "The remaining notes are on the crystal's structure and ground state.", "The ground state's moments on plutonium are the spins alone, without the orbital moments that spin–orbit coupling brings. The real moments on plutonium, and their order, may be quite different, or they may vanish.", "The magnetic order is undecided, since the lowest states are too close to rank with confidence."]}, "run_times": {"this_property": ["HSE06 single point with band energies, 2 runs (24 atoms, 24 k-points, bands at 6 k-points, spin-polarised): 9.3 to 19 min each on 16 vCPUs.", "PBEsol+U single point, 2 runs (24 atoms, 8 k-points, spin-polarised): 20 to 24 s each on 4 vCPUs (Intel Xeon).", "PBEsol+U search for the lowest filling of the orbitals (24 atoms, 8 k-points, spin-polarised, light settings): 1.8 min on 4 vCPUs (Intel Xeon).", "r²SCAN single point with independent-particle optics, 2 runs (24 atoms, 128 k-points, spin-polarised): 3.0 min (1 k-point for the optics, 100 empty bands) and 20 min (147 empty bands, k·p interpolation between the k-points) on 16 vCPUs (Intel Xeon).", "Together these used 14 vCPU-hours."]}}